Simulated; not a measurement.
{"formula": "VRh", "space_group": "P4/mmm", "property": "surface energy and work function", "of": {"face": "(0 0 1)", "terminations": ["V, with Rh at 1.81 Å beneath it as cut", "Rh, with V at 1.81 Å beneath it as cut"]}, "method": {"name": "r²SCAN on a slab", "program": "dft", "known_error": "In our r²SCAN tests, work functions were 0.2 eV too low on average and up to 0.7 (37 faces of 16 crystals), and five elements' mean surface energies within 21% of measurement; compounds' are untested."}, "notes": ["The surface stress is rough: in our test on one face of a metal, it went from 0.8 to 1.9 N/m with the mesh and the thickness.", "The cut breaks 54.2 V–Rh (2.64 Å) bonds per nm², for the two new faces together.", "The slab's two sides differ, so its energy and stress are their means, and any pair of numbers is in the order of the terminations.", "The slab is bare and stoichiometric. A learned potential (PET-OMat) chose its cut and starting positions, from which r²SCAN relaxed it, with its middle held. A reconstruction may have been missed, and no other thickness was tried.", "The remaining notes are on the crystal's structure and ground state.", "A real form can lie above another if it is made at high pressure or temperature. DFT can also misrank two forms, as r²SCAN puts rutile above anatase, and hcp Co above bcc."], "structure": {"cell": {"a": 2.718, "c": 3.628}, "sites": [["V", "1a", 0, 0, 0], ["Rh", "1d", 0.5, 0.5, 0.5]], "relaxed_in": "r²SCAN", "starting_structure": "a measured one from the Crystallography Open Database", "slab": {"atoms": 8, "thickness_A": 14.5, "surface_cell": {"a": 2.72, "b": 2.72, "gamma": 90.0}}}, "values": {"mean_surface_energy_J_per_m2": 2.96, "work_function_eV": [4.72, 4.46], "mean_tensile_surface_stress_averaged_over_directions_N_per_m": 2.7, "outer_atoms_move_out_from_slab_middle_A": [{"V": -0.04}, {"Rh": -0.14}]}, "ground_state": {"method": "r²SCAN", "program": "dft", "energy_above_hull_meV_per_atom": 43, "magnetic_order": "none"}, "notes_on_the_results": {"notes": ["Another cut of this face gives 2.79 J/m².", "The remaining notes are on the crystal's structure and ground state.", "The crystal lies 43 meV per atom above another structure of this formula, one from the Materials Project in space group Cmmm."]}, "run_times": {"this_property": ["The learned potential PET-OMat, first guess at the structure, which DFT may not use (2 atoms): 7 s on 4 vCPUs (AMD EPYC).", "The learned potential PET-OMat, screening and relaxations of candidate slabs, 3 runs (at most 112 atoms): from 16 s (1 face) to 77 s (12 faces) on 16 vCPUs (AMD EPYC), summing to 1.9 min.", "r²SCAN relaxation in a fixed cell, 4 runs (cell with vacuum): from 15 s (14 atoms, 112 k-points, 4 steps) to 26 s (24 atoms, 70 k-points, 4 steps) on 16 vCPUs (AMD EPYC), summing to 85 s.", "r²SCAN relaxation in a fixed cell (8 atoms, 196 k-points, cell with vacuum, 6 steps): 17 s on 4 vCPUs (AMD EPYC).", "r²SCAN single point, 4 runs (cell with vacuum): from 18 s (12 atoms, 300 k-points) to 40 s (24 atoms, 160 k-points) on 16 vCPUs, summing to 97 s.", "r²SCAN single point, 6 runs: from 7 s to 14 s (both of those: 2 atoms, 7,200 k-points) on 4 vCPUs (AMD EPYC), summing to 65 s.", "Together these used 85 vCPU-minutes.", "These runs were for 5 cuts of its faces together."]}}